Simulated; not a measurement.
{"formula": "Mg3AsN", "space_group": "P4/mbm", "property": "refractive index and optical absorption", "method": {"name": "r²SCAN by independent particles, moved to HSE06's gap, without excitons, local fields, phonons or spin–orbit coupling", "program": "dft", "known_error": "In our tests on 54 crystals with direct gaps over 1.2 eV, it missed the refractive index measured below the gap by 3% on average, while Abbe numbers were about a quarter too high, and absorption near the edge was often only half the measured."}, "notes": ["The onsets share the error of HSE06's gap. In our tests on 150 semiconductors to which it gave 1 to 4 eV, HSE06 missed the measured gap by 0.3 eV on average, and was up to about 1 eV too narrow in ionic ones.", "The remaining notes are on the crystal's structure and ground state.", "The gap in r²SCAN is typically 20 to 30% too narrow, by our tests."], "caution": "Some of these results are doubtful; see the notes after them.", "structure": {"cell": {"a": 5.942, "c": 4.213}, "sites": [["Mg", "2a", 0, 0, 0], ["Mg", "4h", 0.2289, 0.7289, 0.5], ["As", "2d", 0, 0.5, 0], ["N", "2b", 0, 0, 0.5]], "relaxed_in": "r²SCAN", "starting_structure": "a calculated one from the Open Quantum Materials Database"}, "values": {"refractive_index_at_long_wavelengths": 2.88, "electronic_permittivity": 8.31, "refractive_index_at_589_nm": 3.25, "refractive_index_at_589_nm_by_polarisation": {"across c": 3.25, "along c": 3.26}, "birefringence_at_long_wavelengths": 0.008, "birefringence_at_589_nm": 0.008, "abbe_number": null, "onset_of_direct_absorption_at_1_per_μm_eV": 2.3, "onset_above_band_gap_eV": 0.05, "onset_of_direct_absorption_at_10_per_μm_eV": 2.76, "direct_absorption_at_589_nm_per_μm": 0, "efficiency_of_an_ideal_solar_cell_0.5_μm_thick_by_direct_absorption_percent": 16.3}, "ground_state": {"method": "r²SCAN", "program": "dft", "energy_above_hull_meV_per_atom": 0, "magnetic_order": "none"}, "notes_on_the_results": {"notes": ["Every transition is moved up by 0.23 eV, which makes the least direct gap 2.25 eV, as in HSE06. That is also its band gap.", "The transition across r²SCAN's least direct gap, at Γ, is allowed: its Kane energy 2|p|²/m is 1.72 eV, as a mean over polarisations (2.6 across c and 0.00 along c). Several states lie at each end, and the Kane energy is summed over those at one end. Another strong transition lies only 0.07 eV higher, and isn't counted.", "The polarisations' onsets lie close together: their spread, from where one reaches 1 per μm to where all do, is 0.04 eV.", "Up to 9 eV, the mean ε₂, smoothed, has peaks of 17 at 4.5 eV and 12 at 6.1 eV.", "The mean index rises by 0.3780 from 656 to 486 nm, for an Abbe number of 6.0, which doesn't count, since the crystal absorbs at or near those wavelengths.", "Sunlight (AM1.5G) offers 9.7 mA/cm² above the band gap of 2.25 eV, of which a film 500 nm thick on a mirror, with no reflection at its front, absorbs 9.1. With only the radiative loss of a perfect absorber with that gap, a film's efficiency would be 16.3%.", "Spin–orbit coupling, which is left out, narrows the band gap by 0.06 eV, and may move the onsets by as much."]}, "run_times": {"this_property": ["HSE06 single point (10 atoms, 64 k-points): 9 s on 16 vCPUs (AMD EPYC).", "r²SCAN single point with independent-particle optics, 2 runs (10 atoms, 175 k-points): 9 s (1 k-point for the optics, 16 empty bands) and 1.8 min (32 empty bands) on 4 vCPUs (AMD EPYC).", "Together these used 10 vCPU-minutes."]}}